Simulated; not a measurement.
{"formula": "La3TiBi5", "space_group": "P6_3/mcm", "property": "surface energy and work function", "of": {"face": "(0 0 0 1)", "terminations": ["La3Bi3, with TiBi2 at 1.61 Å beneath it as cut", "TiBi2, with La3Bi3 at 1.61 Å beneath it as cut"]}, "method": {"name": "r²SCAN+rVV10 on a slab", "program": "dft", "known_error": "In our r²SCAN tests, work functions were 0.2 eV too low on average and up to 0.7 (37 faces of 16 crystals), and five elements' mean surface energies within 21% of measurement; compounds' are untested."}, "notes": ["The surface stress is rough: in our test on one face of a metal, it went from 0.8 to 1.9 N/m with the mesh and the thickness.", "The slab's two sides differ, so its energy and stress are their means, and any pair of numbers is in the order of the terminations.", "The slab is bare and stoichiometric. A learned potential (PET-OMat) chose its cut and starting positions, from which r²SCAN+rVV10 relaxed it, with its middle held. A reconstruction may have been missed, and no other thickness was tried.", "The values leave out spin–orbit coupling."], "structure": {"cell": {"a": 9.751, "c": 6.455}, "sites": [["La", "6g", 0.3813, 0, 0.25], ["Ti", "2b", 0, 0, 0], ["Bi", "4d", "1/3", "2/3", 0], ["Bi", "6g", 0.7496, 0, 0.25]], "relaxed_in": "r²SCAN+rVV10", "starting_structure": "a measured one from the Crystallography Open Database", "slab": {"atoms": 36, "thickness_A": 12.9, "surface_cell": {"a": 9.75, "b": 9.75, "gamma": 120.0}}}, "values": {"mean_surface_energy_J_per_m2": 0.99, "work_function_eV": [3.44, 3.97], "mean_tensile_surface_stress_averaged_over_directions_N_per_m": 0.3, "outer_atoms_move_out_from_slab_middle_A": [{"La": -0.19, "Bi": 0.12}, {"Ti": -0.53, "Bi": -0.13}]}, "ground_state": {"method": "r²SCAN+rVV10", "program": "dft", "energy_above_hull_meV_per_atom": 0, "magnetic_order": "none"}, "notes_on_the_results": {"notes": ["The cut breaks 14.6 La–Bi (3.44 to 3.47 Å), 3.6 La–La (3.97 Å), 3.6 Ti–Bi (2.93 Å), 2.4 Bi–Bi (3.23 Å) and 1.2 Ti–Ti (3.23 Å) bonds per nm², for the two new faces together.", "Another cut of this face gives 0.97 J/m².", "Another cut of this face gives 0.97 J/m², as the mean of its two sides."]}, "run_times": {"this_property": ["The learned potential PET-OMat, first guess at the structure, which DFT may not use (18 atoms): 9 s on 4 vCPUs (AMD EPYC).", "The learned potential PET-OMat, screening and relaxations of candidate slabs, 4 runs: from 49 s (at most 112 atoms, 1 face) to 4.3 min (at most 112 atoms, 11 faces) on 16 vCPUs (AMD EPYC), summing to 7.4 min.", "r²SCAN+rVV10 relaxation in a fixed cell, 6 runs (cell with vacuum): from 48 s (36 atoms, 16 k-points, 5 steps) to 9.0 min (108 atoms, 8 k-points, 8 steps) on 16 vCPUs (AMD EPYC), summing to 22 min.", "r²SCAN+rVV10 relaxation in a fixed cell (108 atoms, 8 k-points, cell with vacuum, 7 steps): 4.2 min on 32 vCPUs (AMD EPYC).", "r²SCAN+rVV10 single point, 13 runs: from 19 s (18 atoms, 396 k-points) to 7.1 min (108 atoms, 18 k-points, cell with vacuum) on 16 vCPUs (AMD EPYC), summing to 31 min.", "Together these used 18 vCPU-hours.", "These runs were for 7 cuts of its faces together."]}}